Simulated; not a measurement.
{"formula": "U2Mn2C3", "space_group": "C2/m", "property": "Bader charges", "method": {"name": "r²SCAN, with Bader's analysis of the density", "program": "our DFT code", "known_error": "In our tests on over 100 crystals, our DFT code's and VASP's mean charges of an element differed by 0.01 e in the median, and by about 0.3 e at most, in perchlorates, where our DFT code's match a calculation with all the electrons."}, "notes": ["A Bader charge is not an oxidation state: in a salt it's usually smaller, and in an alloy it also counts how the atoms share the space.", "Our own script averages the atoms' charges, and gives any maximum of the density on a bond between two like atoms of a non-metal or metalloid to those atoms.", "Electrons between the atoms, as in an electride, count as an atom's unless the density has a maximum there.", "The values leave out spin–orbit coupling.", "The remaining notes are on the crystal's structure and ground state.", "In our tests against measurement, r²SCAN bound uranium's carbides too weakly, by 0.05 to 0.3 eV per atom, and most where they have least carbon.", "DFT can miss strong correlation in the 5f bands of uranium, so the real states at the Fermi level may be quite different.", "r²SCAN can give a metal moments that are too large, or that the real one lacks, and can choose the wrong order."], "structure": {"cell": {"a": 11.644, "b": 3.118, "c": 5.24, "beta": 116.77}, "sites": [["U", "4i", 0.4098, 0, 0.5897], ["Mn", "4i", 0.1631, 0, 0.0007], ["C", "2a", 0, 0, 0], ["C", "4i", 0.2503, 0, 0.7517]], "relaxed_in": "r²SCAN", "starting_structure": "a calculated one from the Alexandria database"}, "values": {"mean_charges_e": {"U": 1.37, "Mn": 0.87, "C": -1.5}, "mean_basin_volumes_Å3": {"U": 17.4, "Mn": 9.4, "C": 10.4}}, "ground_state": {"method": "r²SCAN", "program": "our DFT code", "energy_above_hull_meV_per_atom": 0, "magnetic_order": "antiferromagnetic"}, "run_times": {"this_property": ["Our DFT code, r²SCAN single point with Bader charges (7 atoms, 1,024 k-points, spin-polarised): 1.9 min on 16 vCPUs (Intel Xeon)."]}}